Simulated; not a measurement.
{"formula": "ZrTaGa", "space_group": "Ima2", "property": "plasma frequency and Fermi velocity", "method": {"name": "r²SCAN", "program": "The DFT code and BoltzTraP2 26.3.1", "known_error": "In our tests on 28 metals, its plasma frequencies missed the measured ones by 13% in the median and were mostly too high, most of all in the magnets Fe and FeSn, at 1.7 and 2.6 times the measured."}, "notes": ["BoltzTraP2 interpolated the bands from 2197 irreducible k-points. The sums over the Fermi surface are at 300 K, without spin–orbit coupling. The plasma frequency is Drude's, unscreened. All electrons are taken to have one mean free path λ, which isn't calculated. Correlations that make electrons heavier are left out."], "values": {"plasma_frequency_eV": 3.11, "rms_fermi_velocity_1e5_m_per_s": 4.05, "resistivity_times_mean_free_path_1e-16_ohm_m2": 22.1, "lowest_plasma_frequency_eV": 2.68, "highest_plasma_frequency_eV": 3.78, "resistivity_times_mean_free_path_along_best_axis_1e-16_ohm_m2": 15.0, "resistivity_times_mean_free_path_along_worst_axis_1e-16_ohm_m2": 30.0}, "structure": {"cell": {"a": 5.218, "b": 6.495, "c": 6.506}, "sites": [["Zr", "4b", 0.25, 0.1519, 0], ["Ta", "4b", 0.25, 0.6566, 0.1902], ["Ga", "4a", 0, 0, 0.3525]], "relaxed_in": "r²SCAN", "starting_structure": "a calculated one from the Open Quantum Materials Database"}, "ground_state": {"method": "r²SCAN", "program": "dft", "energy_above_hull_meV_per_atom": 88, "magnetic_order": "none"}, "notes_on_the_results": {"notes": ["The plasma frequency is 3.78 eV along a, 2.76 along c and 2.68 along b, with a root mean square of 3.11. On their own k-mesh, these sums have 0.42 states per eV and atom at the Fermi level.", "The resistivity times λ is 15.0 × 10⁻¹⁶ Ω m² along a, 28.0 along c and 30.0 along b, with a harmonic mean of 22.1."]}, "run_times": {"this_property": ["r²SCAN single point with band energies (6 atoms, 384 k-points, bands at 115 k-points): 23 s on 4 vCPUs (Intel Xeon).", "r²SCAN single point with band energies, 6 runs (6 atoms, 384 k-points): from 15 s (bands at 320 k-points) to 48 s (bands at 2,197 k-points) on 16 vCPUs (Intel Xeon), summing to 2.2 min.", "BoltzTraP2, band interpolation and Boltzmann transport, 4 runs (6 atoms): from 3 s (5 bands, 115 irreducible k-points) to 31 s (6 bands, 2,197 irreducible k-points) on 4 vCPUs (AMD EPYC), summing to 46 s.", "Together these used 40 vCPU-minutes."]}}